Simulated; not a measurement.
{"formula": "MnPt3Te8", "space_group": "R-3m", "property": "Bader charges", "method": {"name": "r²SCAN+rVV10, with Bader's analysis of the density", "program": "our DFT code", "known_error": "In our tests on over 100 crystals, our DFT code's and VASP's mean charges of an element differed by 0.01 e in the median, and by about 0.3 e at most, in perchlorates, where our DFT code's match a calculation with all the electrons."}, "notes": ["Sites are numbered by element in the order of the structure's list, and are given only where an element's atoms differ by 0.05 e or more.", "A Bader charge is not an oxidation state: in a salt it's usually smaller, and in an alloy it also counts how the atoms share the space.", "Our own script averages the atoms' charges, and gives any maximum of the density on a bond between two like atoms of a non-metal or metalloid to those atoms.", "Electrons between the atoms, as in an electride, count as an atom's unless the density has a maximum there.", "The values leave out spin–orbit coupling.", "The remaining notes are on the crystal's structure and ground state.", "r²SCAN+rVV10 can give a metal moments that are too large, or that the real one lacks, and can choose the wrong order."], "values": {"mean_charges_e": {"Mn": 0.85, "Pt": -0.41, "Te": 0.05}, "charges_of_unlike_sites_e": {"Te1": 0.23, "Te2": -0.01}, "mean_basin_volumes_Å3": {"Mn": 12.6, "Pt": 20.3, "Te": 31.7}}, "structure": {"cell": {"a": 7.913, "c": 18.112}, "sites": [["Mn", "3a", 0, 0, 0], ["Pt", "9e", 0.5, 0, 0], ["Te", "6c", 0, 0, 0.2562], ["Te", "18h", 0.1646, 0.8354, 0.5869]], "relaxed_in": "r²SCAN+rVV10", "starting_structure": "a calculated one from the Alexandria database"}, "ground_state": {"method": "r²SCAN+rVV10", "program": "our DFT code", "energy_above_hull_meV_per_atom": 42, "magnetic_order": "ferromagnetic"}, "notes_on_the_results": {"notes": ["The remaining notes are on the crystal's structure and ground state.", "The crystal's relaxation began in space group C2/m with 12 atoms in the primitive cell, and ended within 0.03 Å of the higher symmetry of space group R-3m.", "Spin–orbit coupling takes the ground state's density of states at the Fermi level from 0.27 to 0.32 per eV per atom."]}, "run_times": {"this_property": ["Our DFT code, r²SCAN+rVV10 single point with Bader charges (12 atoms, 384 k-points, spin-polarised): 2.6 min on 16 vCPUs (Intel Xeon)."]}}